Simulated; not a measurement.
{"formula": "NaSn2(PO4)3", "space_group": "R-3c", "property": "point defect", "of": {"defect": "Na on Sn's site"}, "method": {"name": "HSE06 supercell at one k-point, with the atoms held where r²SCAN left them after a search in PBEsol, and corrected for its size", "program": "VASP 6.6.1, with our DFT code for the band gap and the permittivities, and pydefect 0.10.1 for the correction", "known_error": "This sort of defect wasn't checked systematically, but donors' levels deeper than 0.1 eV were 0.3 eV from measured ones on average, and anion vacancies' 0.5 eV; it binds localised holes less deeply than our study in r²SCAN, by up to 2 eV in the widest gaps."}, "notes": ["Charges from +1 to −3 were calculated, in a supercell of 108 atoms whose images lie 8.9 Å apart. There, at one mean-value k-point, away from Γ, VASP relaxed 20 defect structures with PBEsol, and then, with r²SCAN, the best at each charge that the defect held. A relaxation stops, often at its first step in the second functional, once it is predicted to gain under 4 meV more in the first or 8 meV in the second, and that gain is counted. One that runs out of steps may have up to 50 meV left. The size correction (after Kumagai and Oba) uses a static permittivity of 6.2 to 6.7 by axis.", "VASP then ran HSE06 on four of the defect's structures and on the perfect cell, with the atoms held. Those are the states that were stable in r²SCAN or might become so, and the hybrid hasn't tested any other charge. The valence-band top is the perfect cell's highest level, moved by r²SCAN's step from its k-point to the true top, and the gap of 5.4 eV is HSE06's by our DFT code. These values leave out spin–orbit coupling, which hardly changes the ground state's gap.", "The remaining notes are on the crystal's structure and ground state.", "The gap in r²SCAN is typically 20 to 30% too narrow, by our tests."], "caution": "Some of these results are doubtful; see the notes after them.", "structure": {"cell": {"a": 8.673, "c": 22.231}, "sites": [["Na", "6b", 0, 0, 0], ["Sn", "12c", 0, 0, 0.1452], ["P", "18e", 0.2926, 0, 0.25], ["O", "36f", 0.0182, 0.2053, 0.1929], ["O", "36f", 0.0222, 0.1887, 0.9146]], "relaxed_in": "r²SCAN", "starting_structure": "a calculated one from the Materials Project"}, "values": {"stable_charges": null, "transition_levels": null}, "ground_state": {"method": "r²SCAN", "program": "our DFT code", "energy_above_hull_meV_per_atom": 0, "magnetic_order": "none"}, "notes_on_the_results": {"notes": ["Its levels in HSE06 aren't settled, since not every run finished soundly.", "Counting from the valence-band top, the study from r²SCAN's energies, in the same gap, has (0/−2) unsettled at 1.20 eV; (−2/−3) at 3.33 eV. That study's energy at a charge of −2 isn't plain r²SCAN's, whose self-interaction tends to spread a carrier. The trapped hole's energy is taken from its orbital, as calculated in the same structure without that carrier.", "These further numbers aren't settled. By HSE06's own states, at −1, −2 and −3, (−1/−2) lies 1.42 eV above the valence-band top, and (−2/−3) lies 2.27 eV above the valence-band top.", "Another form of this crystal is 1 meV per atom lower, so this one may be unstable to a distortion that this supercell can't hold."]}, "run_times": {"this_property": ["Our DFT code, r²SCAN single point (36 atoms, 25 k-points): 17 s on 4 vCPUs (Intel Xeon).", "Our DFT code, HSE06 single point (36 atoms, 16 k-points): 93 s on 16 vCPUs (Intel Xeon).", "Our DFT code, r²SCAN single point with band energies (36 atoms, 50 k-points, bands at 4 k-points): 30 s on 16 vCPUs (Intel Xeon).", "Our DFT code, r²SCAN DFPT Γ-point phonons, permittivity and Born charges with their ground state (36 atoms, 25 k-points, further k-points of its own for the field's response): 47 s on 16 vCPUs (AMD EPYC).", "pydefect, finite-size charge corrections, 33 runs: 2 to 4 s each on 4 vCPUs (AMD EPYC), summing to 93 s.", "Its runs, timed or not, include those on the perfect crystal, and the semilocal search for the defect's structures."]}}